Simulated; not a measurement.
{"formula": "C13H13N3O5", "space_group": "P-1", "property": "refractive index and optical absorption", "method": {"name": "r²SCAN+rVV10 by independent particles, moved to HSE06's gap, without excitons, local fields, phonons or spin–orbit coupling", "program": "dft", "known_error": "In our tests on three crystals of molecules or rare-gas atoms the refractive index was 6 to 9% too high, partly because their relaxed cells are denser than the measured ones."}, "notes": ["Local fields, which are strong in a molecule or a molecular ion, would lower the index most along its bonds, and can halve the birefringence, though they hardly changed a carbonate's.", "The onsets rest on HSE06's gap, which is too narrow in such crystals, and leave out excitons, which lower a real edge and so take back much of that error, or reverse it. In our two tests, that gap lay 0.3 and 0.4 eV above the measured edge of absorption.", "Coordinates of k are in the reciprocal axes of the conventional cell."], "caution": "The crystal's structure or ground state is in some doubt; see the notes after the results.", "structure": {"cell": {"a": 7.018, "b": 8.448, "c": 11, "alpha": 75.68, "beta": 87.18, "gamma": 82.87}, "sites": [["C", "2i", 0.1034, 0.0058, 0.287], ["C", "2i", 0.1153, 0.0404, 0.1551], ["C", "2i", 0.1382, 0.1254, 0.3492], ["C", "2i", 0.1594, 0.1913, 0.0872], ["C", "2i", 0.179, 0.2778, 0.2804], ["C", "2i", 0.1904, 0.3133, 0.1487], ["C", "2i", 0.2878, 0.5844, 0.5887], ["C", "2i", 0.298, 0.6498, 0.9059], ["C", "2i", 0.3057, 0.6818, 0.7727], ["C", "2i", 0.3357, 0.7728, 0.9636], ["C", "2i", 0.3453, 0.8347, 0.7009], ["C", "2i", 0.373, 0.9251, 0.8928], ["C", "2i", 0.3775, 0.9533, 0.7627], ["H", "2i", 0.0333, 0.7879, 0.3007], ["H", "2i", 0.0912, 0.6155, 0.1696], ["H", "2i", 0.0849, 0.9477, 0.1083], ["H", "2i", 0.1201, 0.3875, 0.783], ["H", "2i", 0.1307, 0.0973, 0.4508], ["H", "2i", 0.1643, 0.2204, 0.9857], ["H", "2i", 0.2048, 0.3718, 0.3272], ["H", "2i", 0.179, 0.6819, 0.5433], ["H", "2i", 0.2652, 0.4676, 0.57], ["H", "2i", 0.3395, 0.7455, 0.065], ["H", "2i", 0.3548, 0.8625, 0.5997], ["H", "2i", 0.3985, 1.0228, 0.935], ["H", "2i", 0.4302, 0.616, 0.5548], ["O", "2i", 0.0123, 0.3229, 0.7913], ["O", "2i", 0.0565, 0.8618, 0.3556], ["O", "2i", 0.2731, 0.5582, 0.7224], ["O", "2i", 0.4115, 0.1412, 0.5735], ["O", "2i", 0.4651, 0.2128, 0.7437], ["N", "2i", 0.2277, 0.4707, 0.0862], ["N", "2i", 0.2591, 0.4929, 0.9687], ["N", "2i", 0.421, 0.1128, 0.6886]], "relaxed_in": "r²SCAN+rVV10", "starting_structure": "a measured one from the Crystallography Open Database"}, "values": {"refractive_index_at_long_wavelengths": 2.05, "electronic_permittivity": 4.47, "refractive_index_at_589_nm": 3.12, "refractive_index_at_589_nm_by_polarisation": {"at 35° from a": 1.8, "at 36° from c": 2.05, "at 44° from b": 5.52}, "birefringence_at_long_wavelengths": 1.206, "birefringence_at_589_nm": 3.716, "abbe_number": null, "onset_of_direct_absorption_at_1_per_μm_eV": 2.09, "onset_above_band_gap_eV": 0.04, "onset_of_direct_absorption_at_10_per_μm_eV": 2.19, "direct_absorption_at_589_nm_per_μm": 1.8, "efficiency_of_an_ideal_solar_cell_0.5_μm_thick_by_direct_absorption_percent": 20.4}, "ground_state": {"method": "r²SCAN+rVV10", "program": "dft", "energy_above_hull_meV_per_atom": 358, "magnetic_order": "none"}, "notes_on_the_results": {"notes": ["Every transition is moved up by 0.62 eV, which makes the least direct gap 2.07 eV, as in HSE06. That is also its band gap, to within 0.02 eV.", "The transition across r²SCAN+rVV10's least direct gap, at the zone-boundary point k = (0.5, 0, 0), is forbidden or nearly so: its Kane energy 2|p|²/m is under 0.01 eV. The first transition at that point whose mean Kane energy is 1 eV or more lies 0.26 eV higher.", "Some polarisation reaches 1 per μm at 2.08 eV, and at 2.50 eV all of them do, a spread of 0.41 eV. The first polarisation lies at 52° from b and the last at 35° from c, 85° apart.", "Up to 9 eV, the mean ε₂, smoothed by 0.1 eV, has 7 peaks, of which the lowest in energy and the most prominent are 14 at 2.3 eV, 1.9 at 4.7 eV, 3.0 at 5.8 eV and 2.6 at 6.4 eV.", "Light of 589 nm lies above the direct gap, so the index there is the real part of a complex one, which we haven't tested and which can change fast with the wavelength. The mean index doesn't rise from 656 nm to 486, where it is 2.53 and 1.30, so it has no Abbe number.", "The mean indices, the absorption, its onsets and the efficiency are from n and k averaged over the three principal polarisations, whose permittivities are the eigenvalues of the complex tensor. The electronic permittivity is the mean of those eigenvalues in the static limit, and so needn't be the mean index squared. At 589 nm the three polarisations have indices of 1.82, 2.04 and 5.51, and coefficients 4πk/λ of 1.9, 1.1 and 2.3 per μm. The principal polarisations aren't all linear here, so their indices differ from those of linear ones, which give the birefringence. The onsets that are given for single polarisations are for linear ones, which needn't be these. Where the polarisations differ much, a real film or powder can be far from their mean, depending on its grains' size and orientation.", "Sunlight (AM1.5G) offers 13.4 mA/cm² above the band gap of 2.06 eV, of which a film 500 nm thick on a mirror, with no reflection at its front, absorbs 12.6. With only the radiative loss of a perfect absorber with that gap, a film's efficiency would be 20.4%.", "At photon energies where a polarisation has a negative ε₁ and an ε₂ under 0.05, it reflects light and hardly absorbs it, so its k counts as zero in the absorption, the onsets and the efficiency. Part of the solar current comes from photon energies at which a polarisation has a negative ε₁, and a flat face would reflect over 90% of its light. Leaving those k out would lower the efficiency from 20.4 to 18.3%.", "The remaining notes are on the crystal's structure and ground state.", "Its volume ends 6% smaller than in the measured structure from which it began. The calculation leaves out thermal and zero-point expansion.", "In our tests on crystals of molecules, so narrow a gap in r²SCAN+rVV10 was typically 25 to 40% narrower than HSE06's, which may itself be too narrow."]}, "run_times": {"this_property": ["HSE06 single point with band energies (68 atoms, 18 k-points, bands at 7 k-points): 34 s on 32 vCPUs (AMD EPYC).", "r²SCAN+rVV10 single point with independent-particle optics (68 atoms, 32 k-points, 267 bands, k·p interpolation between the k-points): 46 s on 16 vCPUs (AMD EPYC).", "r²SCAN+rVV10 single point with independent-particle optics (68 atoms, 32 k-points, 1 k-point for the optics, 81 empty bands): 43 s on 16 vCPUs (AMD EPYC).", "Together these used 42 vCPU-minutes."]}}